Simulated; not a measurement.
{"formula": "SrBe3O4", "space_group": "P-62c", "property": "Seebeck coefficient against doping and temperature", "of": {"carriers": "holes"}, "method": {"name": "Boltzmann equation at a constant relaxation time, on r²SCAN's bands with spin–orbit coupling", "program": "The DFT code and BoltzTraP2 26.3.1", "known_error": "In our only tests with gaps over 1 eV in r²SCAN, on three oxides and TiCoSb, whose gaps reach 2.2 eV, it fell short of all 14 measured coefficients, typically by a third. Our checks add no k-points between the lines that a note describes, so a value can occasionally be off by several times what they show, above all where many bands cross near an edge, as in a supercell."}, "notes": ["Each mass is that of one parabolic band with as many holes and the same conductivity or Seebeck coefficient.", "The values without an axis are for grains of all orientations side by side.", "While one sign of carrier conducts, the coefficient depends on how the relaxation time changes with energy, and not on its length. The second set of values has scattering in proportion to the density of states, which in doped crystals missed measurements by more, nearly always falling short, and sometimes had the wrong sign.", "Doping only moves the Fermi level in the static crystal's bands, which is crude at 10²¹ per cm³. Phonon drag and polarons are left out, and whether the crystal can be so doped or so heated isn't calculated.", "The remaining notes are on the crystal's structure and ground state.", "The gap in r²SCAN is typically 20 to 30% too narrow, by our tests."], "caution": "Some of these results are doubtful; see the notes after them.", "values": {"net_doping_per_cm3": [1e+18, 1e+19, 1e+20, 1e+21], "seebeck_coefficient_microvolt_per_K": {"300 K": [642, 445, 256, 113], "600 K": [768, 570, 374, 195], "900 K": [831, 633, 435, 245]}, "seebeck_coefficient_with_scattering_by_density_of_states_microvolt_per_K": {"300 K": [555, 358, 175, 36], "600 K": [670, 472, 277, 103], "900 K": [742, 543, 346, 160]}, "seebeck_coefficient_by_axis_microvolt_per_K": {"a": {"300 K": [628, 431, 241, 87], "600 K": [736, 538, 342, 163], "900 K": [808, 610, 412, 225]}, "c": {"300 K": [652, 455, 266, 127], "600 K": [784, 586, 390, 210], "900 K": [841, 643, 445, 252]}}, "conductivity_over_relaxation_time_1e18_per_ohm_m_s": {"300 K": [0.014, 0.14, 1.4, 12], "600 K": [0.011, 0.11, 1.0, 9.3], "900 K": [0.008, 0.08, 0.8, 7.4]}, "conductivity_over_relaxation_time_by_axis_1e18_per_ohm_m_s": {"a": {"300 K": [0.0089, 0.088, 0.85, 6.3], "600 K": [0.0055, 0.054, 0.53, 4.3], "900 K": [0.0036, 0.036, 0.36, 3.2]}, "c": {"300 K": [0.025, 0.25, 2.5, 23], "600 K": [0.021, 0.21, 2.1, 19], "900 K": [0.017, 0.17, 1.7, 16]}}, "fermi_level_below_the_valence_band_top_eV": {"300 K": [-0.12, -0.06, 0.0, 0.1], "600 K": [-0.32, -0.2, -0.08, 0.06], "900 K": [-0.55, -0.37, -0.19, 0.0]}, "conductivity_mass_in_electron_masses": {"300 K": [2.0, 2.0, 2.0, 2.4], "600 K": [2.7, 2.7, 2.7, 3.0], "900 K": [3.5, 3.5, 3.5, 3.8]}, "seebeck_mass_in_electron_masses": {"300 K": [3.2, 3.2, 3.3, 4.2], "600 K": [4.2, 4.2, 4.2, 4.6], "900 K": [4.6, 4.6, 4.6, 4.7]}, "highest_power_factor_over_relaxation_time_1e10_W_per_m_K2_s": {"300 K": 15, "600 K": 36, "900 K": 44}, "doping_at_that_power_factor_per_cm3": {"300 K": 1e+21, "600 K": 1e+21, "900 K": 1e+21}, "seebeck_coefficient_at_that_power_factor_microvolt_per_K": {"300 K": 113, "600 K": 195, "900 K": 245}, "gap_of_these_bands_eV": 4.64}, "structure": {"cell": {"a": 4.587, "c": 8.917}, "sites": [["Sr", "2c", "1/3", "2/3", 0.25], ["Be", "2a", 0, 0, 0], ["Be", "4f", "1/3", "2/3", 0.5711], ["O", "2d", "2/3", "1/3", 0.25], ["O", "6g", 0.3344, 0, 0]], "relaxed_in": "r²SCAN", "starting_structure": "a measured one from the Crystallography Open Database"}, "ground_state": {"method": "r²SCAN", "program": "dft", "energy_above_hull_meV_per_atom": 0, "magnetic_order": "none"}, "notes_on_the_results": {"notes": ["The bands have a gap of 4.64 eV, against a gap of 4.65 eV without spin–orbit coupling.", "Within 0.3 eV of their top, the valence bands have maxima at Γ (one valley), at Γ (one valley, 0.02 eV lower) and at K (2 valleys, 0.17 eV lower). Valleys with a barrier of under 15 meV between them count as one. Where two bands cross, the interpolation can make the crossing look like a valley.", "The sums count the calculated bands' states within 1.2 eV of the band edges, with BoltzTraP2's limit on the Fermi function's argument (fd._FD_XMAX) set to 60. For the second set, our script finds the mean squared velocity at each energy in bins of 0.005 meV, on up to eight randomly shifted k-meshes.", "BoltzTraP2 interpolated the bands from 154 k-points that symmetry leaves distinct, and misses further points near the edges by about 1 meV. The crystal's lattice planes lie up to 8.9 Å apart, so each k-point near a band edge was put on a line of 20 across the zone, at right angles to those planes. As a check, the sums were repeated with lines of half as many, and with a Fourier series that is smoother from one line to the next, each time with other random shifts. That changes the given tables of Seebeck coefficients and conductivities by 4% or less, with a coefficient's size taken as at least 86 μV/K and at most 500.", "The highest power factor is sought among the dopings of 10¹⁷ to 10²¹ per cm³ that give the coefficient the carriers' own sign, and leave the Fermi level within 0.5 eV of the gap. At 300, 600 and 900 K it is still rising at one of those limits."]}, "run_times": {"this_property": ["r²SCAN+SOC single point with band energies, 2 runs (16 atoms, 75 k-points): 9 s (bands at 30 k-points) and 14 s (bands at 37 k-points) on 16 vCPUs (AMD EPYC).", "r²SCAN+SOC single point with band energies (16 atoms, 75 k-points, bands at 117 k-points): 3.6 min on 4 vCPUs (Intel Xeon).", "BoltzTraP2, band interpolation and Boltzmann transport, 3 runs (16 atoms, 20 bands): from 14 s (84 irreducible k-points) to 18 s (154 irreducible k-points) on 4 vCPUs (AMD EPYC), summing to 48 s.", "BoltzTraP2, band interpolation and search for valleys (16 atoms, 20 bands, 43 irreducible k-points): 2 s on 4 vCPUs (Intel Xeon).", "Together these used 24 vCPU-minutes."]}}